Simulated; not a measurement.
{"formula": "La4Pd3Au", "space_group": "Pmm2", "property": "electric field gradients and quadrupole couplings", "method": {"name": "r²SCAN", "program": "our DFT code", "known_error": "These runs use's own PAW data, which differ from the ground state's."}, "notes": ["The gradients are for atoms at rest. Vzz is the tensor's principal value of largest size. A coupling is the size of eQVzz/h, for the isotope's tabulated quadrupole moment Q (Stone, IAEA, INDC(NDS)-0833, 2021). A site's number counts its element's sites in the structure's order.", "Spin–orbit coupling is left out, which can move the gradients at and beside Au. In our tests it moved some heavy elements' by next to nothing, and Bi's in Bi₂Se₃ by over half."], "caution": "Some of these results are doubtful; see the notes after them.", "values": {"sites": {"La1": {"Vzz_1e21_V_per_m2": -4.21, "asymmetry": 0.72, "isotope": "139La", "quadrupole_coupling_size_MHz": 21.0, "highest_NQR_line_MHz": 4.24}, "La2": {"Vzz_1e21_V_per_m2": -3.42, "asymmetry": 0.51, "isotope": "139La", "quadrupole_coupling_size_MHz": 17.1, "highest_NQR_line_MHz": 3.56}, "La3": {"Vzz_1e21_V_per_m2": -3.02, "asymmetry": 0.97, "isotope": "139La", "quadrupole_coupling_size_MHz": 15.1, "highest_NQR_line_MHz": 2.9}, "La4": {"Vzz_1e21_V_per_m2": -1.66, "asymmetry": 0.0, "isotope": "139La", "quadrupole_coupling_size_MHz": 8.25, "highest_NQR_line_MHz": 1.77}, "Pd1": {"Vzz_1e21_V_per_m2": 4.59, "asymmetry": 0.94, "isotope": "105Pd", "quadrupole_coupling_size_MHz": 73.3, "highest_NQR_line_MHz": 19.6}, "Pd2": {"Vzz_1e21_V_per_m2": -5.15, "asymmetry": 0.43, "isotope": "105Pd", "quadrupole_coupling_size_MHz": 82.2, "highest_NQR_line_MHz": 23.8}, "Pd3": {"Vzz_1e21_V_per_m2": 5.37, "asymmetry": 0.69, "isotope": "105Pd", "quadrupole_coupling_size_MHz": 85.7, "highest_NQR_line_MHz": 23.9}, "Au": {"Vzz_1e21_V_per_m2": 17.8, "asymmetry": 0.03, "Vzz_axis": "along a", "isotope": "197Au", "quadrupole_coupling_size_MHz": 235, "highest_NQR_line_MHz": 118}}}, "structure": {"cell": {"a": 3.989, "b": 4.7, "c": 11.177}, "sites": [["La", "1a", 0, 0, 0], ["La", "1b", 0, 0.5, 0.2763], ["La", "1c", 0.5, 0, 0.5014], ["La", "1d", 0.5, 0.5, 0.7643], ["Pd", "1a", 0, 0, 0.7226], ["Pd", "1b", 0, 0.5, 0.548], ["Pd", "1c", 0.5, 0, 0.2241], ["Au", "1d", 0.5, 0.5, 0.05]], "relaxed_in": "r²SCAN", "starting_structure": "a calculated one from the Alexandria database"}, "ground_state": {"method": "r²SCAN", "program": "our DFT code", "energy_above_hull_meV_per_atom": 4, "magnetic_order": "none"}, "notes_on_the_results": {"notes": ["By Löwdin's projections in our DFT code, Au's d orbitals hold 9.55 electrons, and dxy + dx²−y² − (dxz + dyz)/2 − dz² is −0.01, with z along the axis of Vzz. These counts move charge from anions to cations, so they compare only between sites with like neighbours, and to about 0.03 electron. A positive imbalance makes Vzz more positive, but uneven p orbitals, which aren't counted, often outweigh it.", "The gradient at Pd1, Pd2 and Pd3 is what is left of large parts that cancel. In our repeats of gradients over 0.3 × 10²¹ V/m² that passed our other checks, our DFT code's and VASP's sizes differed by over a quarter at 3 of 36 sites of Pd.", "The gradient at Au is less sure than the known error says. Those of linear gold(I) were 11 to 38% too small, and those of square-planar gold(III) up to 1.9 mm/s off, most of all where the measured one is near zero.", "At La1, La2, La3, La4, Pd1, Pd2 and Pd3, a coarser mesh of k-points may change the gradient by up to a quarter, or by 0.04 × 10²¹ V/m² where it is small.", "Where the asymmetry is near 1, Vzz's sign and axis say little."]}, "run_times": {"this_property": ["Our DFT code, r²SCAN single point with electric field gradients (8 atoms, 1,950 k-points): 46 s on 16 vCPUs (Intel Xeon).", "Our DFT code, r²SCAN single point with electric field gradients on a coarser k-mesh as a check (8 atoms, 880 k-points): 1.9 min on 4 vCPUs (Intel Xeon).", "Our DFT code, r²SCAN single point (8 atoms, 432 k-points): 63 s on 4 vCPUs (AMD EPYC).", "Together these used 24 vCPU-minutes."]}}